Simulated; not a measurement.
{"formula": "LaPd5", "space_group": "P6/mmm", "property": "pair of antisites", "of": {"defect": "La and Pd on each other's sites", "charge": 0}, "method": {"name": "r²SCAN supercell, relaxed in a fixed cell", "program": "dft", "known_error": "It wasn't checked against measurement; in our tests larger cells changed it by up to 0.52 eV, and may change it by more where the two atoms aren't neighbours or leave their sites."}, "notes": ["Two nearby atoms of unlike elements, from among La and Pd, were exchanged in a supercell of 54 atoms that repeats every 9.3 Å, and all atoms were relaxed in the fixed cell.", "An element's sites are numbered in the order in which the structure lists them."], "values": {"energy_to_exchange_two_nearby_atoms_eV": 2.66}, "structure": {"cell": {"a": 5.346, "c": 4.465}, "sites": [["La", "1a", 0, 0, 0], ["Pd", "2c", "1/3", "2/3", 0], ["Pd", "3g", 0.5, 0, 0.5]], "relaxed_in": "r²SCAN", "starting_structure": "a measured one from the Crystallography Open Database"}, "ground_state": {"method": "r²SCAN", "program": "dft", "energy_above_hull_meV_per_atom": 0, "magnetic_order": "none"}, "notes_on_the_results": {"notes": ["The cheapest pair that stays exchanged is La–Pd2 (5.14 Å), whose exchange takes 2.66 eV.", "The mean distance to the atoms that were nearest to each site goes from 3.09 to 2.96 Å with Pd on La's site (6 Pd) and from 2.69 to 2.98 Å with La on Pd2's site (8 Pd, which end at 2.81 to 3.24 Å). The distances that shorten by 0.4 Å or more, to under 3.6 Å, are 5 La–Pd from 3.48 to 3.05 Å, 2 La–Pd from 4.63 to 3.33 Å, 1 Pd–Pd from 4.63 to 2.79 Å, 2 Pd–Pd from 4.63 to 2.92 Å, 2 Pd–Pd from 3.48 to 2.98 Å, 1 Pd–Pd from 4.63 to 3.11 Å and 3 more, which may include new bonds. In all, 8 Pd and 1 La move by 0.7 to 1.1 Å.", "The final run's finer k-points lowered the swap's energy by 0.20 eV, which is included. The swap is set against the supercell relaxed without it, which lies 0.03 eV under the undistorted crystal. One Pd lies 7.0 Å away, about as far as the supercell reaches, yet its bond to one Pd, which is 4.7 Å from the defect, goes from 2.72 to 2.84 Å. So the distortion may be that of the defect and its copies together, and a lone one's may differ. A learned potential (PET-OMat) gave DFT its first guesses. It also pushed the atoms around this pair to look for other minima, and the lowest that it reached in that way led DFT to the form that counts. Also relaxed: La–Pd1 (5.43 Å) from a pushed guess, 0.50 eV higher. That comparison is only on the relaxation's coarser k-points. La–Pd2 (3.48 Å), La–Pd1 (3.09 Å) and another La–Pd1 (3.09 Å) don't count, since on relaxing one of the two atoms goes back to its own site. But the exchange of La–Pd2 (3.48 Å) then leaves another defect, with an atom of Pd 2.7 Å from the nearest Pd site. That takes only about 1.6 eV, on the relaxation's k-points and with no further check, so the crystal may disorder more easily than its swap suggests."]}, "run_times": {"this_property": ["The learned potential PET-OMat, relaxations of a supercell with an antisite pair, 2 runs (54 atoms): 64 s (2 defect positions) and 67 s (3 defect positions) on 16 vCPUs (AMD EPYC).", "r²SCAN relaxation in a fixed cell, 6 runs (54 atoms, 18 k-points): from 73 s (4 steps) to 2.4 min (7 steps) on 16 vCPUs (AMD EPYC), summing to 11 min.", "r²SCAN single point, 12 runs (54 atoms): from 72 s (18 k-points, spin-polarised) to 5.5 min (245 k-points) on 16 vCPUs (AMD EPYC), summing to 26 min.", "r²SCAN single point, 2 runs (6 atoms): 8 s (162 k-points) and 19 s (2,205 k-points) on 4 vCPUs (AMD EPYC).", "Together these used 10 vCPU-hours.", "Its runs, timed or not, include those on the perfect crystal."]}}